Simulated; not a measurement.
{"formula": "FePdPt2O6", "space_group": "Cmmm", "property": "dielectric response", "method": {"name": "r²SCAN+U (U = 2.5 eV on Fe) finite displacements for the vibrations and the Born charges, by forces and Berry phases, and HSE06 perturbation theory for the electronic permittivity, at 0 K, in its magnetic order", "program": "dft", "known_error": "In our tests of this method on magnetic insulators in which HSE06 gave a value, most of them with a U, the electronic permittivity was typically 5% from the measured one (12 crystals, whose mean errors reached 10%), and the static one typically 7% (15, many measured at room temperature, whose mean errors reached 21%)."}, "notes": ["Perturbation theory here doesn't take r²SCAN with spin, so the electronic permittivity is HSE06's, on the same structure.", "The indices and the reflectance, at normal incidence, hold well below the gap and above the vibrations, and the polarisability is by Clausius and Mossotti's relation. A single permittivity is a mean over directions, and the single index and the reflectance follow from the mean electronic permittivity. The principal indices are listed lowest first, and the birefringence is their spread.", "Tensors have x along a and y in the plane of a and b, and a Born tensor is that of the atom at its site's listed position, with a row for each direction of the field. An element's sites are numbered in the structure's order.", "The listed frequencies are harmonic, at Γ and transverse, with each degenerate set given once. Stability away from Γ wasn't calculated.", "The values leave out spin–orbit coupling.", "The remaining notes are on the crystal's structure and ground state.", "In our tests on oxides, the gap in r²SCAN with a U missed measured ones by 0.5 eV on average, and was about as often too wide as too narrow.", "r²SCAN+U can choose the wrong magnetic order, or give one to a crystal that really has none."], "caution": "Some of these results are doubtful; see the notes after them.", "structure": {"cell": {"a": 7.1, "b": 10.017, "c": 3.155}, "sites": [["Fe", "2a", 0, 0, 0], ["Pd", "2b", 0.5, 0, 0], ["Pt", "4f", 0.25, 0.25, 0.5], ["O", "4j", 0, 0.151, 0.5], ["O", "8p", 0.2113, 0.372, 0]], "relaxed_in": "r²SCAN+U (U = 2.5 eV on Fe)", "starting_structure": "a calculated one from the Open Quantum Materials Database"}, "values": {"static_permittivity": 10.9, "electronic_permittivity": 7.28, "ionic_permittivity": 3.62, "refractive_index": 2.7, "principal_refractive_indices": [2.617, 2.7, 2.773], "birefringence": 0.156, "reflectance_below_the_gap": 0.211, "electronic_polarisability_Å3_per_formula_unit": 18.1, "static_permittivity_tensor": [[10.7, 0, 0], [0, 10.2, 0], [0, 0, 11.8]], "electronic_permittivity_tensor": [[7.29, 0, 0], [0, 6.85, 0], [0, 0, 7.69]], "born_charges_e": [{"site": "Fe", "mean": 2.38, "tensor": [[1.91, 0, 0], [0, 3.15, 0], [0, 0, 2.07]]}, {"site": "Pd", "mean": 1.1, "tensor": [[2.12, 0, 0], [0, 1.91, 0], [0, 0, -0.72]]}, {"site": "Pt", "mean": 2.74, "tensor": [[1.99, 1.56, 0], [1.25, 1.42, 0], [0, 0, 4.8]]}, {"site": "O1", "mean": -1.62, "tensor": [[-2.69, 0, 0], [0, -1.29, 0], [0, 0, -0.87]]}, {"site": "O2", "mean": -1.43, "tensor": [[-0.66, 0.54, 0], [0.5, -1.33, 0], [0, 0, -2.31]]}], "infrared_active_frequencies_cm-1": [120, 145, 150, 168, 171, 230, 233, 273, 379, 439, 517, 546, 616, 627, 692, 720], "permittivity_that_each_adds": [0.66, 0.59, 0.58, 0.04, 0.0, 0.15, 0.02, 0.1, 0.17, 0.01, 0.07, 0.12, 0.57, 0.36, 0.16, 0.03], "other_optical_frequencies_cm-1": [128, 289, 302, 369, 490, 554, 564, 607, 632, 680, 711], "highest_polar_longitudinal_frequency_cm-1": 728}, "ground_state": {"method": "r²SCAN+U", "program": "dft", "energy_above_hull_meV_per_atom": 8, "magnetic_order": "antiferromagnetic"}, "notes_on_the_results": {"notes": ["Of the 3.62 that the ions add to the mean permittivity, 0.66 comes from the vibration at 120 cm⁻¹ (kinetic energy 69% Fe and 27% Pt), 0.59 from that at 145 cm⁻¹ (48% Pt, 32% Fe and 15% Pd) and 0.58 from that at 150 cm⁻¹ (63% Fe and 35% Pd). The polar vibrations' mean frequency, weighted by what each adds and taken over inverse squares, is 181 cm⁻¹.", "The lowest optical vibration's kinetic energy is 69% Fe and 27% Pt, and the highest one's 90% O.", "Where the gap without exact exchange is narrow or closed, as it is here, HSE06's electronic permittivity can be far off.", "The structure's symmetry forbids piezoelectricity.", "For comparison, the crystal was relaxed again and calculated wholly in PBEsol, with a U of 3.5 eV on Fe. Its volume there is 1.1% smaller. Its gap on the k-mesh is then 0.73 eV. That gives a mean electronic permittivity of 10.60 and a static one of 14.0, with the lowest vibration at 120 cm⁻¹. That relaxation, and any run in PBEsol with phonons or Berry phases, count in this record's times, but not in its values."]}, "run_times": {"this_property": ["r²SCAN+U finite-difference Γ-point phonons with their ground state (20 atoms, 5×5×5 k-mesh, spin-polarised): 8.2 min on 16 vCPUs (AMD EPYC).", "r²SCAN+U single point with Berry-phase polarisation, 14 runs (20 atoms, 6×6×6 k-mesh, spin-polarised): 20 to 85 s each on 16 vCPUs (AMD EPYC), summing to 11 min.", "HSE06 single point (20 atoms, 45 k-points, spin-polarised): 3.4 min on 16 vCPUs (AMD EPYC).", "HSE06 DFPT permittivity and Born charges with their ground state (20 atoms, 45 k-points, further k-points of its own for the field's response, spin-polarised): 7.3 min on 32 vCPUs (AMD EPYC).", "PBEsol+U single point, 4 runs (20 atoms, spin-polarised): from 10 s (3×3×3 k-mesh, light settings) to 17 s (48 k-points) on 4 vCPUs (AMD EPYC), summing to 56 s.", "PBEsol+U single point, 2 runs (20 atoms, spin-polarised): 11 s (192 k-points) and 16 s (6×6×6 k-mesh) on 16 vCPUs (AMD EPYC).", "PBEsol+U search for the lowest filling of the orbitals, 2 runs (20 atoms, 16 k-points, spin-polarised, light settings): 12 to 40 s each on 4 vCPUs (AMD EPYC).", "PBEsol+U relaxation (20 atoms, 75 k-points, spin-polarised, 5 steps): 17 s on 16 vCPUs (AMD EPYC).", "PBEsol+U single point with band energies, 2 runs (20 atoms, 192 k-points, spin-polarised): 11 s (bands at 18 k-points) and 31 s (bands at 103 k-points) on 16 vCPUs (AMD EPYC).", "PBEsol+U DFPT Γ-point phonons, permittivity and Born charges with their ground state (20 atoms, 192 k-points, further k-points of its own for the field's response, spin-polarised): 6.3 min on 16 vCPUs (AMD EPYC).", "Together these used 12 vCPU-hours."]}}